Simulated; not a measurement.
{"formula": "SrNiRhSb2", "space_group": "P4/nmm", "property": "orbital make-up of the electronic states", "method": {"name": "r²SCAN, with Löwdin's projections of the states", "program": "our DFT code", "known_error": "In our tests on 61 crystals, our DFT code and VASP agreed within 0.05 eV on a centre and 1 point on a share nine times in ten, but another choice of orbitals often changes a share by 10 to 60% of itself, and typically moves a centre by 0.1 eV, or by 0.3 for an early metal's d and 0.7 for a metal's p."}, "notes": ["Our DFT code projects the states on free atoms' orbitals, made orthogonal by Löwdin's method, and our own script averages over energy, so counts and shares are approximate.", "A shell's centre is the mean energy of the middle 80% of its filled states, over all its element's atoms, and its marks are the means around their 10% and 90% points. Its count includes its share of the bonds, so a formally empty shell has one too.", "Energies are from the Fermi level, and states are counted down to −12 eV, or −17 for Sb 5s and Sb 5p. A shell may have gaps between its marks, so its centre is a mean and needn't be a level. Weight in a distant band can pull a mark far out, and the centre too.", "Densities of states are of both spins, and are converged to about 5%, except beside narrow peaks and in dips. Those at the Fermi level are averaged over about 0.1 eV, so beside a steep edge they take in its tail.", "The rest of the states lies in shells that aren't named, such as most elements' outer s, or in no orbital, as between the atoms. Most metals' empty p shells aren't projected on, so their neighbours' counts and shares take in part of that weight.", "The empty d shell of Sr is projected on for the shares, and not for the counts.", "The d shell of Sr is wide enough to take in part of the neighbours' states, so its weight at the Fermi level can be too high.", "These states are calculated without spin–orbit coupling, which would split Sb 5p."], "structure": {"origin_choice": 2, "cell": {"a": 4.566, "c": 10.343}, "sites": [["Sr", "2c", 0.25, 0.25, 0.2413], ["Ni", "2a", 0.75, 0.25, 0], ["Rh", "2c", 0.25, 0.25, 0.625], ["Sb", "2b", 0.75, 0.25, 0.5], ["Sb", "2c", 0.25, 0.25, 0.8827]], "relaxed_in": "r²SCAN", "starting_structure": "a calculated one from the Open Quantum Materials Database"}, "values": {"filled_shells": {"Ni 3d": {"electrons_per_atom": 9.0, "centre_eV": -1.62, "lower_mark_eV": -3.0, "upper_mark_eV": -0.7}, "Rh 4d": {"electrons_per_atom": 8.6, "centre_eV": -2.64, "lower_mark_eV": -4.7, "upper_mark_eV": -1.1}, "Sb 5s": {"electrons_per_atom": 1.6, "centre_eV": -10.01, "lower_mark_eV": -11.4, "upper_mark_eV": -5.7}, "Sb 5p": {"electrons_per_atom": 3.7, "centre_eV": -3.57, "lower_mark_eV": -5.6, "upper_mark_eV": -0.8}}, "states_at_the_fermi_level_per_eV_per_atom": 0.54, "mean_states_per_eV_per_atom_in_ranges_from_the_fermi_level": {"−1.5 to 0 eV": 0.97, "−0.3 to 0 eV": 0.55, "0 to 0.3 eV": 0.56, "0 to 1.5 eV": 0.39}, "shares_at_the_fermi_level_percent": {"Sb 5p": 29, "Ni 3d": 26, "Rh 4d": 20, "Sr 4d": 14, "Sb 5s": 4, "the rest": 6}, "states_at_the_fermi_level_per_eV_per_atom_of_its_element": {"Sr 4d": 0.39, "Ni 3d": 0.69, "Rh 4d": 0.54, "Sb 5s": 0.055, "Sb 5p": 0.39}}, "ground_state": {"method": "r²SCAN", "program": "our DFT code", "energy_above_hull_meV_per_atom": 21, "magnetic_order": "none"}, "notes_on_the_results": {"notes": ["Within 1.5 eV of the Fermi level the density of states, per eV and atom and averaged over about 0.1 eV, is highest (2.46) at the lower end of that range. Within 1.5 eV of the Fermi level it is lowest (0.26) at +1.20 eV.", "The remaining notes are on the crystal's structure and ground state.", "The crystal lies 21 meV per atom above another structure of this formula, one from OQMD in space group P4/nmm too but with its atoms arranged differently."]}, "run_times": {"this_property": ["Our DFT code, r²SCAN single point with density of states, 2 runs (10 atoms, 256 k-points, 1,575-point k-mesh for the density of states): 34 to 52 s each on 16 vCPUs (Intel Xeon).", "Of these, the runs added for the analysis of the shells (methods run: r²SCAN) used 14 vCPU-minutes.", "Of these, the runs added for the analysis of the Fermi level (methods run: r²SCAN) used 9.1 vCPU-minutes.", "A calculation may also rest on runs that weren't added for it."]}}